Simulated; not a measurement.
{"formula": "CoIn3", "space_group": "Pnma", "property": "Bader charges", "method": {"name": "r²SCAN, with Bader's analysis of the density", "program": "our DFT code", "known_error": "In our tests on over 100 crystals, our DFT code's and VASP's mean charges of an element differed by 0.01 e in the median, and by about 0.3 e at most, in perchlorates, where our DFT code's match a calculation with all the electrons."}, "notes": ["A Bader charge is not an oxidation state: in a salt it's usually smaller, and in an alloy it also counts how the atoms share the space.", "Our own script averages the atoms' charges, and gives any maximum of the density on a bond between two like atoms of a non-metal or metalloid to those atoms.", "Electrons between the atoms, as in an electride, count as an atom's unless the density has a maximum there.", "The remaining notes are on the crystal's structure and ground state.", "r²SCAN puts the magnetic metals Cr, Fe and Co too low in energy beside many of their compounds, so one that has been made can seem unstable, most of all where that element is among its competing phases.", "r²SCAN can give a metal moments that are too large, or that the real one lacks, and can choose the wrong order."], "caution": "The crystal's structure or ground state is in some doubt; see the notes after the results.", "structure": {"cell": {"a": 7.222, "b": 8.128, "c": 5.392}, "sites": [["Co", "4c", 0.1372, 0.25, 0.0623], ["In", "4c", 0.4917, 0.25, 0.9062], ["In", "8d", 0.17, 0.5539, 0.8634]], "relaxed_in": "r²SCAN", "starting_structure": "a calculated one from the Alexandria database"}, "values": {"mean_charges_e": {"Co": -0.48, "In": 0.16}, "mean_basin_volumes_Å3": {"Co": 15.5, "In": 21.2}}, "ground_state": {"method": "r²SCAN", "program": "our DFT code", "energy_above_hull_meV_per_atom": 65, "magnetic_order": "antiferromagnetic"}, "notes_on_the_results": {"notes": ["The remaining notes are on the crystal's structure and ground state.", "The crystal lies 65 meV per atom above another structure of this formula, a measured one (COD 1536086) in space group P4_2/mnm."]}, "run_times": {"this_property": ["Our DFT code, r²SCAN single point with Bader charges (16 atoms, 280 k-points, spin-polarised): 2.5 min on 16 vCPUs (Intel Xeon)."]}}